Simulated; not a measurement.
{"defect": "Ti in place of Hf", "place": "10.5 Å from the electrode's outer plane at interface 2, in the monoclinic HfO₂", "stack": "monoclinic HfO₂(010) between Mo(110) electrodes with 5.6 more O per nm²", "series": ["Ti in place of the oxide's cation, in a stack of monoclinic HfO₂(010) between Mo(110) electrodes with 5.6 more O per nm², by its depth", "Impurities in place of the oxide's cation in the middle of the oxide, in a stack of monoclinic HfO₂(010) between Mo(110) electrodes with 5.6 more O per nm², by the element", "Ti in place of the oxide's cation in the middle of the oxide, for monoclinic HfO₂ between electrodes, by the electrode"], "model": "The clean cell has 255 atoms and an area of 107 Å², with sides of 10.6 and 10.2 Å. It repeats the electrode and the oxide with no vacuum, so it's a shorted capacitor with two interfaces, whose outer planes of metal are 21.5 Å apart. The electrode is 5 atomic planes of bcc Mo(110). It's strained by +2.5% and −1.0% in the plane, to fit the oxide, which has r²SCAN's lattice. The oxide has 6 O atoms beyond its formula for each interface. From interface 1 to 2, its planes of 8 cations have 14, 16, 16, 16, 16, 16, 16 and 14 O atoms before, between and after them. The learned potential PET-MAD annealed its faces from 2200 K, with springs that kept the electrode whole and the layers from mixing. r²SCAN took the lowest of 3 such stacks, tried 14 local disturbances on it (none of the last round lowered it by over 0.06 eV), and relaxed its atoms and period. It is one model, and a real interface has many structures.", "method": "Plane-wave PAW DFT, with waves that fade out about a cutoff of 510 eV and end at 561, a shifted 2×2×1 k-mesh and 0.2 eV of Gaussian smearing, extrapolated to none. The meta-GGA r²SCAN and the screened hybrid HSE06 each relaxed all the atoms, and the meta-GGA LAK is a single point on r²SCAN's structures. Each functional's last run had a search for lower electronic states, and a free spin unless a note says otherwise. A hybrid gives the oxide the widest gap of these, and is the least suited to the metal. The learned potential PET-MAD relaxed 14 starts at this site. r²SCAN relaxed 2 of the resulting forms, and then the lowest with its ions moved as for a higher and a lower charge. HSE06 began from r²SCAN's lowest, from any near rival of another charge, and with those moves if a level lay near the Fermi level. Before r²SCAN's lowest form was chosen, another learned potential relaxed 64 distortions of the best so far, which gave no new form to try. The lattice is the clean stack's. Every formation energy includes r²SCAN's step to a 4×4×1 mesh, which is −0.01 eV. The oxide's band edges are its bulk's in the same functional, lined up by the potential at its inner atoms. The cell is neutral, so any charge on the defect comes from the electrodes, whose Fermi level sets it. Every value is for this cell's 9.4 × 10¹³ defects per cm², with no correction to a lone defect. Inside the oxide that density favours smaller charges, lowers a positive defect's levels and raises a negative one's. No value has vibrations or temperature.", "known_errors": "Against 10 measured barriers for electrons, in stacks with stoichiometric interfaces, HSE06 was 1.34 eV off on average (42% of their size), mostly too low. That failed our check, as it did no better between like cases than predicting no change. Against 8 measured barriers for electrons, in stacks with oxidised interfaces, HSE06 was 0.80 eV off on average (25% of their size), mostly too low. That failed our check, as it did no better between like cases than predicting no change. A defect's shift of the barrier had the measured sign in 9 of 9 cases in HSE06, as a median over sites, though 7 of those medians were under 0.1 eV. No formation energy or size of a shift was checked. Where this model's barriers differ from a real gate's, a defect inside the oxide can take another charge there, and its energy differs by about its charge times that. In r²SCAN, doubling the cell's area (at one k-point) lowered the formation energies of charged defects inside the oxide by 0.07 to 0.21 eV in HfO₂ (four cases, averaging 3.5% of their mean size) and by 0.4 to 0.5 eV in SiO₂ (three, 23%). It moved two in amorphous Al₂O₃ by −0.1 and +0.7 eV, the second of which had rebuilt the small cell's glass, and two at an interface by up to 0.06 eV. A harder search, from other random starts, agreed within 0.02 eV in 22 of 23 sampled cases, and lowered one O vacancy in a glass by 1.4 eV (23%). Both used only PET-MAD. Further starts from another learned potential lowered 5 of 50 cases by over 0.1 eV, by a median of 0.4 eV (19%) and up to 4.8, and the method says whether this case had those. No search annealed, so a lower form can still be missed, above all in a glass.", "notes": ["In LAK and r²SCAN a level near it lies at the Fermi level and is partly filled, so its charge there isn't a whole one, and depends on the smearing and on this density of defects."], "conventions": "A formation energy exchanges atoms with hcp Ti and hcp Hf. A solid element has its r²SCAN structure and no spin, and a hybrid's energy for a metal is a doubtful zero. Edges and peaks count from the Fermi level, and the near atoms' places from the defect, with z rising through the oxide from interface 1 to 2. The barrier runs from the Fermi level to the oxide's conduction edge, and HSE06's is for its own relaxed stack. The bands' shift fades towards a far electrode because the two are shorted. A peak is one in the density of Kohn–Sham states on the oxide's atoms near the defect, between −5 and +2.8 eV, and isn't a charge transition level. An orbital of both spins that lay wholly on those atoms would count as two states. The defect's charge state counts from the clean site, and is inferred from the count of electrons, the spin and the electrode's gain of Bader electrons, where those agree. Other charge states are given if they were found within 0.7 eV in r²SCAN, or 0.35 in HSE06. The electrode's gain is a tenth to four fifths of the charge, since the oxide's polarisation offsets part of it, and its outer layer can take part.", "the_site_in_the_clean_stack_in_r²SCAN": [{"atom": "Hf161", "bonds_angstrom": ["O 2.04", "O 2.05", "O 2.14", "O 2.14", "O 2.16", "O 2.23", "O 2.25"], "bader_charge": 2.73}], "formation_energy_eV": {"HSE06": 1.53, "LAK": 1.62, "r²SCAN": 1.79}, "inferred_charge_state": {"HSE06": "−1", "LAK": "not clear", "r²SCAN": "not clear"}, "electron_barrier_of_the_clean_interface_eV": {"HSE06": 1.55, "LAK": 1.36, "r²SCAN": 1.21}, "agreement_of_the_functionals": {"formation_energy": "the same sign in all, with a spread of 0.26 eV, or 16% of its mean size"}, "relaxed_structure": {"HSE06": {"bonds_angstrom": {"Ti256": {"O153": 2.0, "O177": 2.02, "O164": 2.09, "O175": 2.17, "O149": 2.21, "O145": 2.26, "O171": 2.34}}, "largest_move_of_a_host_atom_angstrom": {"within 5 Å": 0.06, "beyond": 0.04}, "near_atoms_angstrom": {"Ti256": [0.0, 0.0, 0.0], "O153": [0.02, -1.66, -1.12], "O177": [0.93, -0.96, 1.51], "O164": [-1.69, -1.01, 0.69], "O175": [-1.19, 1.43, 1.11], "O149": [1.35, 0.92, -1.5], "O145": [-1.34, 0.93, -1.57], "O171": [1.48, 1.48, 1.05], "Hf156": [-1.69, -2.7, -0.44], "Hf180": [-2.59, 0.04, 2.13], "Hf181": [2.66, 0.07, 2.11], "Hf187": [0.1, 2.29, 2.52], "Hf139": [0.11, 2.28, -2.56], "Hf158": [-2.52, 2.3, -0.43], "Hf159": [2.72, 2.3, -0.45], "O155": [-0.82, 3.38, -1.11], "O140": [-2.63, -1.68, -1.94]}}, "r²SCAN": {"bonds_angstrom": {"Ti256": {"O177": 1.94, "O153": 1.95, "O164": 2.04, "O175": 2.15, "O149": 2.15, "O145": 2.26, "O171": 2.31}}, "largest_move_of_a_host_atom_angstrom": {"within 5 Å": 0.06, "beyond": 0.03}}}, "electrons": {"HSE06": {"oxide_edges_nearest_the_defect_in_the_clean_stack_eV": {"valence": -4.07, "conduction": 1.61}, "those_edges_as_the_layer_of_defects_shifts_them_eV": {"valence": -3.74, "conduction": 1.94}, "peaks_that_it_adds_in_that_gap": [{"eV": -0.96, "state": "filled", "states_on_the_near_atoms": 1.0, "mostly_on": ["Ti256"]}], "bader_electrons_gained_by_the_electrode": -0.39, "bader_charges": {"Ti256": 2.1, "O153": -1.34, "O177": -1.34, "O164": -1.34, "O175": -1.4, "O149": -1.4, "O145": -1.4}, "their_changes_from_the_clean_stack": {"O153": 0.02, "O177": 0.02, "O164": 0.03, "O175": 0.01, "O149": 0.01, "O145": 0.01}, "spin_on_the_near_atoms_muB": 0.98, "shift_of_the_oxide's_bands_eV_by_distance_from_that_interface": {"4 Å": 0.14, "7 Å": 0.28, "11 Å": 0.33, "15 Å": 0.26, "17 Å": 0.14}}, "LAK": {"oxide_edges_nearest_the_defect_in_the_clean_stack_eV": {"valence": -3.39, "conduction": 1.41}, "those_edges_as_the_layer_of_defects_shifts_them_eV": {"valence": -3.25, "conduction": 1.55}, "peaks_that_it_adds_in_that_gap": [{"eV": 0.02, "state": "at the Fermi level", "states_on_the_near_atoms": 1.0, "mostly_on": ["Ti256"]}, {"eV": 1.29, "state": "empty", "states_on_the_near_atoms": 2.8, "mostly_on": ["Ti256"]}], "bader_electrons_gained_by_the_electrode": -0.17, "bader_charges": {"Ti256": 2.28, "O177": -1.31, "O153": -1.31, "O164": -1.32, "O175": -1.39, "O149": -1.39, "O145": -1.39}, "their_changes_from_the_clean_stack": {"O177": 0.05, "O153": 0.06, "O164": 0.04, "O175": 0.02, "O149": 0.03, "O145": 0.02}, "spin_on_the_near_atoms_muB": 0.43, "shift_of_the_oxide's_bands_eV_by_distance_from_that_interface": {"4 Å": 0.05, "7 Å": 0.11, "11 Å": 0.14, "15 Å": 0.12, "17 Å": 0.07}}, "r²SCAN": {"oxide_edges_nearest_the_defect_in_the_clean_stack_eV": {"valence": -3.32, "conduction": 1.26}, "those_edges_as_the_layer_of_defects_shifts_them_eV": {"valence": -3.19, "conduction": 1.4}, "peaks_that_it_adds_in_that_gap": [{"eV": 0.02, "state": "at the Fermi level", "states_on_the_near_atoms": 1.0, "mostly_on": ["Ti256"]}, {"eV": 1.24, "state": "empty", "states_on_the_near_atoms": 2.6, "mostly_on": ["Ti256"]}], "bader_electrons_gained_by_the_electrode": -0.15, "bader_charges": {"Ti256": 2.24, "O177": -1.29, "O153": -1.28, "O164": -1.3, "O175": -1.37, "O149": -1.36, "O145": -1.37}, "their_changes_from_the_clean_stack": {"O177": 0.05, "O153": 0.05, "O164": 0.04, "O175": 0.02, "O149": 0.02, "O145": 0.02}, "spin_on_the_near_atoms_muB": 0.43, "shift_of_the_oxide's_bands_eV_by_distance_from_that_interface": {"4 Å": 0.05, "7 Å": 0.1, "11 Å": 0.14, "15 Å": 0.12, "17 Å": 0.07}}}, "run_times": ["search of the defect's forms with the learned potential PET-MAD (255 atoms): 165 s on 16 vCPUs (AMD EPYC).", "relaxation with r²SCAN (255 atoms): 154 s on 16 vCPUs (AMD EPYC).", "single point with r²SCAN, 3 runs (255 atoms): 282 to 1,190 s each on 32 vCPUs (AMD EPYC).", "relaxation with r²SCAN, 4 runs (255 atoms): 883 to 2,770 s each on 32 vCPUs (AMD EPYC, Intel Xeon).", "relaxations with a learned potential, and not DFT (255 atoms): 12 s on one shared H100.", "single point with r²SCAN (255 atoms): 1,030 s on 60 vCPUs (AMD EPYC).", "single point with HSE06, 2 runs (255 atoms): 253 to 318 s each on one H100.", "relaxation with HSE06 (255 atoms): 40 s on one H200.", "single point with HSE06 (255 atoms): 215 s on one H200.", "relaxation with HSE06, 2 runs (255 atoms): 4,441 to 5,693 s each on 60 vCPUs (AMD EPYC).", "relaxation with HSE06, 2 runs (255 atoms): 131 to 245 s each on one H100.", "run in the DFT code that needed a larger machine (255 atoms): 5,544 s on 60 vCPUs (AMD EPYC).", "single point with LAK, 2 runs (255 atoms): 1,455 to 1,592 s each on 32 vCPUs (AMD EPYC, AMD EPYC 9755)."]}